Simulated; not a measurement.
{"series": "The residual resistivity of Rh (fcc) with Zr on sites of Rh", "what_changes": "their number", "about": "These values are gathered from the members' own records, and the series may have further members that aren't given here. A pair of members is compared in the methods that have both. The methods disagree on it if two put it in opposite orders, each by more than any stated margin, and it's otherwise too close to tell if one is within that margin. Signs are counted likewise. A percentage is null where the mean size is within the margin. Agreement between methods doesn't show that they're right.", "quantities": [{"quantity": "the residual resistivity, in µΩ·cm", "methods_and_checks": ["The Kubo–Greenwood formula on plane-wave DFT in VASP, with our own extrapolation from an added scattering rate η to none, in three random supercells of about 200 sites, with their atoms at rest after relaxations by a learned potential and then PBEsol. The cells' scatter leaves a value unsure by several per cent or more, in all the methods alike, so close members' order is unsure. We didn't calculate whether a crystal would hold so much disorder. We compared about 680 of our results with about 3 defects for each 100 sites, in PBEsol, with the dilute limit by another method and program, which they needn't match exactly. In hosts with ample carriers, about 530 defects with no spin gave a median of 0.99 times that limit, with four fifths between 0.78 and 1.22 times, and all between 0.3 and 2.5. Another 70 weak scatterers, whose limit is under 5 µΩ·cm, gave 0.8 to 2.3 times, and 34 that were run with spin 0.2 to 1.9. In semimetals and other hosts with few carriers, 46 gave 0.1 to 3.3 times. That leaves out the cases that we call unresolved and ten whose guests lay in another place, and no larger amount was compared. The functionals share these errors, so their spread is no bound on them. This method narrowly passed its lab check on crystals. r²SCAN (or PBEsol, for three with moments) was off by a factor of 1.32 on average, where our limit for passing is 1.35, against the measured residual resistivities of 21 crystals with 2 to 26% of vacancies or solutes. It gave 0.6 to 1.3 times the measured value, but 3.5 times for one nitride whose perfect crystal is unstable. It put in the right order all ten pairs that differ only in amount, and whose measured values differ by over 20%. None had interstitials or exchanged atoms, and none was of NiAl, TiN, Ru, Mo, Rh or Ir."], "members": [{"member": "2.9 for each 100 of all its sites", "r²SCAN": 8.5, "PBEsol": 8.5, "LDA": 8.4}, {"member": "5.8 for each 100 of all its sites", "r²SCAN": 17.4, "PBEsol": 17.0, "LDA": 16.9}, {"member": "12.0 for each 100 of all its sites", "r²SCAN": 39.4, "PBEsol": 38.3, "LDA": 38.2}], "agreement": {"margin": 2.0, "all methods": {"on_each_member's_sign": {"agree": 3, "disagree": 0}, "on_each_pair's_order": {"agree": 3, "disagree": 0}}, "PBEsol against r²SCAN": {"on_each_member's_sign": {"agree": 3, "disagree": 0}, "on_each_pair's_order": {"agree": 3, "disagree": 0}, "mean_difference": -0.5, "mean_absolute_difference_as_percent_of_the_mean_size": 2.3, "mean_absolute_difference_in_changes_between_members_as_percent_of_their_mean_size": 3.6}, "LDA against r²SCAN": {"on_each_member's_sign": {"agree": 3, "disagree": 0}, "on_each_pair's_order": {"agree": 3, "disagree": 0}, "mean_difference": -0.6, "mean_absolute_difference_as_percent_of_the_mean_size": 2.8, "mean_absolute_difference_in_changes_between_members_as_percent_of_their_mean_size": 3.6}}}]}